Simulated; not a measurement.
{"formula": "La2RuZn", "space_group": "Amm2", "property": "electric field gradients and quadrupole couplings", "method": {"name": "r²SCAN", "program": "dft", "known_error": "In our tests on 74 crystals, 83 quadrupole couplings of various elements lay typically 10% from the measured ones, and within 25% four times in five, though small ones can be far off."}, "notes": ["The gradients are for atoms at rest. Vzz is the tensor's principal value of largest size. A coupling is the size of eQVzz/h, for the isotope's tabulated quadrupole moment Q (Stone, IAEA, INDC(NDS)-0833, 2021). A site's number counts its element's sites in the structure's order."], "caution": "Some of these results are doubtful; see the notes after them.", "values": {"sites": {"La1": {"Vzz_1e21_V_per_m2": -8.64, "asymmetry": 0.95, "Vzz_axis": "along a", "isotope": "139La", "quadrupole_coupling_size_MHz": 43.0, "highest_NQR_line_MHz": 8.32}, "La2": {"Vzz_1e21_V_per_m2": -5.55, "asymmetry": 0.64, "Vzz_axis": "along b", "isotope": "139La", "quadrupole_coupling_size_MHz": 27.6, "highest_NQR_line_MHz": 5.66}, "Ru": {"Vzz_1e21_V_per_m2": -12.3, "asymmetry": 0.49, "isotope": "101Ru", "quadrupole_coupling_size_MHz": 137, "highest_NQR_line_MHz": 39.4}, "Zn": {"Vzz_1e21_V_per_m2": 5.79, "asymmetry": 0.82, "isotope": "67Zn", "quadrupole_coupling_size_MHz": 17.1, "highest_NQR_line_MHz": 4.65}}}, "structure": {"cell": {"a": 4.663, "b": 4.052, "c": 10.938}, "sites": [["La", "2a", 0, 0, 0], ["La", "2b", 0.5, 0, 0.2689], ["Ru", "2a", 0, 0, 0.6756], ["Zn", "2b", 0.5, 0, 0.5628]], "relaxed_in": "r²SCAN", "starting_structure": "a calculated one from the Alexandria database"}, "ground_state": {"method": "r²SCAN", "program": "dft", "energy_above_hull_meV_per_atom": 122, "magnetic_order": "none"}, "notes_on_the_results": {"notes": ["At Ru and Zn, a coarser mesh of k-points may change the gradient by up to a quarter, or by 0.04 × 10²¹ V/m² where it is small.", "Where the asymmetry is near 1, Vzz's sign and axis say little.", "The remaining notes are on the crystal's structure and ground state.", "Started from a learned potential's guess instead, DFT relaxes the crystal into another form, with space group Amm2 and 25.25 Å³ per atom, which is 31 meV per atom lower.", "Another structure of this formula, one from OQMD in space group P2_1/m, lies 54 meV per atom below the crystal."]}, "run_times": {"this_property": ["r²SCAN single point with electric field gradients, 2 runs (4 atoms): 21 s (3,900 k-points) and 83 s (9,996 k-points) on 16 vCPUs (Intel Xeon)."]}}